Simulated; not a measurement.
{"formula": "LiScGeO4", "space_group": "Pnma", "property": "infrared spectrum", "method": {"name": "r²SCAN, from the harmonic vibrations at Γ and the Born charges", "program": "dft", "known_error": "In our tests of r²SCAN on 200 measured infrared and Raman lines of 41 crystals, half of the frequencies were within 1.6% and nine in ten within 7%, soft ones worst, but no intensity was compared with a measurement."}, "notes": ["By symmetry, the optical modes are 11Ag + 7B1g + 11B2g + 7B3g, seen in Raman spectra alone; 13B1u + 9B2u + 13B3u, seen in infrared spectra alone; and 10Au, seen in neither.", "Only a few kinds of bond are examined in naming a mode's motion, so it may also stretch others.", "The lines are at their harmonic, transverse frequencies. Stability away from Γ wasn't calculated. Intensities are areas, averaged over directions and for a mole of the formula as it's written. A relative one has the largest as 100, and is null where symmetry forbids the line. Brackets give the direction of the field that is absorbed. Only the main shares of the kinetic energy are given.", "The remaining notes are on the crystal's structure and ground state.", "The gap in r²SCAN is typically 20 to 30% too narrow, by our tests."], "values": {"infrared_active_lines": 35, "strongest_line_cm-1": 352, "its_intensity_km_per_mol": 839, "total_intensity_km_per_mol": 5354, "highest_polar_longitudinal_frequency_cm-1": 868, "lines": [{"frequency_cm-1": 64, "symmetry": "Au", "relative_intensity": null, "raman_active": false, "kinetic_energy": "Li 57%, O 21%, Ge 17%"}, {"frequency_cm-1": 81, "symmetry": "B2u (∥ b)", "relative_intensity": 0, "raman_active": false, "kinetic_energy": "Li 80%, O 18%"}, {"frequency_cm-1": 94, "symmetry": "Ag", "relative_intensity": null, "raman_active": true, "kinetic_energy": "Ge 35%, O 34%, Sc 31%", "motion": "shifts GeO₄ groups"}, {"frequency_cm-1": 104, "symmetry": "B3g", "relative_intensity": null, "raman_active": true, "kinetic_energy": "Sc 37%, Ge 34%, O 29%"}, {"frequency_cm-1": 125, "symmetry": "B1g", "relative_intensity": null, "raman_active": true, "kinetic_energy": "Ge 57%, O 36%", "motion": "shifts GeO₄ groups"}, {"frequency_cm-1": 133, "symmetry": "Au", "relative_intensity": null, "raman_active": false, "kinetic_energy": "Ge 51%, Li 26%, O 19%", "motion": "shifts GeO₄ groups"}, {"frequency_cm-1": 135, "symmetry": "B3u (∥ a)", "relative_intensity": 1, "raman_active": false, "kinetic_energy": "Ge 61%, O 26%", "motion": "shifts GeO₄ groups"}, {"frequency_cm-1": 137, "symmetry": "B3g", "relative_intensity": null, "raman_active": true, "kinetic_energy": "O 85%", "motion": "turns GeO₄ groups"}, {"frequency_cm-1": 153, "symmetry": "Ag", "relative_intensity": null, "raman_active": true, "kinetic_energy": "Ge 59%, O 24%, Sc 18%", "motion": "shifts GeO₄ groups"}, {"frequency_cm-1": 154, "symmetry": "B2g", "relative_intensity": null, "raman_active": true, "kinetic_energy": "Ge 51%, O 31%, Sc 18%", "motion": "shifts GeO₄ groups"}, {"frequency_cm-1": 164, "symmetry": "B1g", "relative_intensity": null, "raman_active": true, "kinetic_energy": "O 87%", "motion": "turns GeO₄ groups"}, {"frequency_cm-1": 164, "symmetry": "B2g", "relative_intensity": null, "raman_active": true, "kinetic_energy": "Ge 56%, O 30%", "motion": "shifts GeO₄ groups"}, {"frequency_cm-1": 173, "symmetry": "B3u (∥ a)", "relative_intensity": 30, "raman_active": false, "kinetic_energy": "Li 73%, O 20%"}, {"frequency_cm-1": 176, "symmetry": "B1u (∥ c)", "relative_intensity": 0, "raman_active": false, "kinetic_energy": "Li 29%, Ge 28%, O 24%"}, {"frequency_cm-1": 200, "symmetry": "B1u (∥ c)", "relative_intensity": 0, "raman_active": false, "kinetic_energy": "Ge 40%, O 31%, Li 19%"}, {"frequency_cm-1": 204, "symmetry": "B2u (∥ b)", "relative_intensity": 14, "raman_active": false, "kinetic_energy": "O 79%"}, {"frequency_cm-1": 205, "symmetry": "Au", "relative_intensity": null, "raman_active": false, "kinetic_energy": "O 81%", "motion": "turns GeO₄ groups"}, {"frequency_cm-1": 226, "symmetry": "Au", "relative_intensity": null, "raman_active": false, "kinetic_energy": "O 63%, Sc 21%"}, {"frequency_cm-1": 230, "symmetry": "Ag", "relative_intensity": null, "raman_active": true, "kinetic_energy": "Sc 51%, O 35%"}, {"frequency_cm-1": 231, "symmetry": "B2u (∥ b)", "relative_intensity": 9, "raman_active": false, "kinetic_energy": "Sc 53%, Ge 27%"}, {"frequency_cm-1": 233, "symmetry": "B3g", "relative_intensity": null, "raman_active": true, "kinetic_energy": "Sc 46%, O 36%, Ge 18%"}, {"frequency_cm-1": 238, "symmetry": "B3u (∥ a)", "relative_intensity": 0, "raman_active": false, "kinetic_energy": "Sc 64%, O 18%"}, {"frequency_cm-1": 247, "symmetry": "B2u (∥ b)", "relative_intensity": 40, "raman_active": false, "kinetic_energy": "O 49%, Li 45%"}, {"frequency_cm-1": 250, "symmetry": "B1u (∥ c)", "relative_intensity": 0, "raman_active": false, "kinetic_energy": "Sc 49%, Ge 27%"}, {"frequency_cm-1": 258, "symmetry": "B3g", "relative_intensity": null, "raman_active": true, "kinetic_energy": "O 88%"}, {"frequency_cm-1": 258, "symmetry": "B2g", "relative_intensity": null, "raman_active": true, "kinetic_energy": "Sc 54%, O 30%, Ge 16%"}, {"frequency_cm-1": 261, "symmetry": "B1u (∥ c)", "relative_intensity": 2, "raman_active": false, "kinetic_energy": "Sc 55%, Li 40%"}, {"frequency_cm-1": 263, "symmetry": "B1g", "relative_intensity": null, "raman_active": true, "kinetic_energy": "O 50%, Sc 50%"}, {"frequency_cm-1": 267, "symmetry": "Au", "relative_intensity": null, "raman_active": false, "kinetic_energy": "Li 52%, O 30%, Sc 16%"}, {"frequency_cm-1": 285, "symmetry": "Ag", "relative_intensity": null, "raman_active": true, "kinetic_energy": "Sc 63%, Ge 22%"}, {"frequency_cm-1": 287, "symmetry": "B1g", "relative_intensity": null, "raman_active": true, "kinetic_energy": "O 90%"}, {"frequency_cm-1": 292, "symmetry": "B2g", "relative_intensity": null, "raman_active": true, "kinetic_energy": "O 67%, Sc 20%"}, {"frequency_cm-1": 298, "symmetry": "B1u (∥ c)", "relative_intensity": 49, "raman_active": false, "kinetic_energy": "Li 47%, O 42%"}, {"frequency_cm-1": 305, "symmetry": "Ag", "relative_intensity": null, "raman_active": true, "kinetic_energy": "O 84%", "motion": "turns GeO₄ groups"}, {"frequency_cm-1": 312, "symmetry": "B3u (∥ a)", "relative_intensity": 0, "raman_active": false, "kinetic_energy": "O 44%, Li 40%"}, {"frequency_cm-1": 320, "symmetry": "B3u (∥ a)", "relative_intensity": 3, "raman_active": false, "kinetic_energy": "O 42%, Li 28%, Sc 16%"}, {"frequency_cm-1": 327, "symmetry": "Au", "relative_intensity": null, "raman_active": false, "kinetic_energy": "Li 86%"}, {"frequency_cm-1": 328, "symmetry": "B2u (∥ b)", "relative_intensity": 16, "raman_active": false, "kinetic_energy": "Li 88%"}, {"frequency_cm-1": 337, "symmetry": "B1u (∥ c)", "relative_intensity": 36, "raman_active": false, "kinetic_energy": "O 53%, Li 40%"}, {"frequency_cm-1": 343, "symmetry": "B2u (∥ b)", "relative_intensity": 5, "raman_active": false, "kinetic_energy": "O 86%", "motion": "turns GeO₄ groups"}, {"frequency_cm-1": 352, "symmetry": "B3u (∥ a)", "relative_intensity": 100, "raman_active": false, "kinetic_energy": "O 59%, Sc 26%", "motion": "stretches Sc–O"}, {"frequency_cm-1": 356, "symmetry": "B2g", "relative_intensity": null, "raman_active": true, "kinetic_energy": "Sc 47%, O 42%", "motion": "stretches Sc–O"}, {"frequency_cm-1": 359, "symmetry": "B2u (∥ b)", "relative_intensity": 9, "raman_active": false, "kinetic_energy": "Li 54%, O 38%"}, {"frequency_cm-1": 363, "symmetry": "Au", "relative_intensity": null, "raman_active": false, "kinetic_energy": "O 68%, Li 28%"}, {"frequency_cm-1": 383, "symmetry": "B2g", "relative_intensity": null, "raman_active": true, "kinetic_energy": "O 89%", "motion": "bends GeO₄ groups"}, {"frequency_cm-1": 384, "symmetry": "Ag", "relative_intensity": null, "raman_active": true, "kinetic_energy": "O 81%, Sc 19%", "motion": "bends GeO₄ groups"}, {"frequency_cm-1": 394, "symmetry": "Au", "relative_intensity": null, "raman_active": false, "kinetic_energy": "O 59%, Sc 23%", "motion": "stretches Sc–O"}, {"frequency_cm-1": 408, "symmetry": "B3g", "relative_intensity": null, "raman_active": true, "kinetic_energy": "O 84%", "motion": "stretches Sc–O"}, {"frequency_cm-1": 416, "symmetry": "B1u (∥ c)", "relative_intensity": 5, "raman_active": false, "kinetic_energy": "O 70%, Li 24%", "motion": "bends GeO₄ groups"}, {"frequency_cm-1": 418, "symmetry": "B3u (∥ a)", "relative_intensity": 4, "raman_active": false, "kinetic_energy": "O 49%, Sc 29%, Li 15%"}, {"frequency_cm-1": 426, "symmetry": "B3u (∥ a)", "relative_intensity": 1, "raman_active": false, "kinetic_energy": "Li 82%"}, {"frequency_cm-1": 430, "symmetry": "B2u (∥ b)", "relative_intensity": 52, "raman_active": false, "kinetic_energy": "O 86%", "motion": "stretches Sc–O"}, {"frequency_cm-1": 431, "symmetry": "B3g", "relative_intensity": null, "raman_active": true, "kinetic_energy": "O 91%", "motion": "bends GeO₄ groups"}, {"frequency_cm-1": 435, "symmetry": "B1u (∥ c)", "relative_intensity": 7, "raman_active": false, "kinetic_energy": "Li 45%, O 42%"}, {"frequency_cm-1": 437, "symmetry": "B1g", "relative_intensity": null, "raman_active": true, "kinetic_energy": "O 92%", "motion": "stretches Sc–O"}, {"frequency_cm-1": 445, "symmetry": "Ag", "relative_intensity": null, "raman_active": true, "kinetic_energy": "O 78%", "motion": "bends GeO₄ groups"}, {"frequency_cm-1": 452, "symmetry": "Au", "relative_intensity": null, "raman_active": false, "kinetic_energy": "O 62%, Sc 24%", "motion": "stretches Sc–O"}, {"frequency_cm-1": 454, "symmetry": "B1g", "relative_intensity": null, "raman_active": true, "kinetic_energy": "O 62%, Sc 28%", "motion": "bends GeO₄ groups"}, {"frequency_cm-1": 475, "symmetry": "B1u (∥ c)", "relative_intensity": 23, "raman_active": false, "kinetic_energy": "O 81%", "motion": "bends GeO₄ groups"}, {"frequency_cm-1": 488, "symmetry": "Ag", "relative_intensity": null, "raman_active": true, "kinetic_energy": "O 83%, Ge 15%", "motion": "bends GeO₄ groups"}, {"frequency_cm-1": 498, "symmetry": "B3u (∥ a)", "relative_intensity": 1, "raman_active": false, "kinetic_energy": "O 59%, Li 18%", "motion": "bends GeO₄ groups"}, {"frequency_cm-1": 506, "symmetry": "B1u (∥ c)", "relative_intensity": 25, "raman_active": false, "kinetic_energy": "O 45%, Li 33%, Ge 16%"}, {"frequency_cm-1": 515, "symmetry": "B2g", "relative_intensity": null, "raman_active": true, "kinetic_energy": "O 67%, Sc 23%", "motion": "bends GeO₄ groups"}, {"frequency_cm-1": 549, "symmetry": "B3u (∥ a)", "relative_intensity": 16, "raman_active": false, "kinetic_energy": "O 75%, Ge 16%", "motion": "bends GeO₄ groups"}, {"frequency_cm-1": 580, "symmetry": "B2g", "relative_intensity": null, "raman_active": true, "kinetic_energy": "O 80%", "motion": "bends GeO₄ groups"}, {"frequency_cm-1": 653, "symmetry": "B2u (∥ b)", "relative_intensity": 72, "raman_active": false, "kinetic_energy": "O 87%", "motion": "stretches Ge–O antisymmetrically"}, {"frequency_cm-1": 653, "symmetry": "B3g", "relative_intensity": null, "raman_active": true, "kinetic_energy": "O 86%", "motion": "stretches Ge–O antisymmetrically"}, {"frequency_cm-1": 655, "symmetry": "Au", "relative_intensity": null, "raman_active": false, "kinetic_energy": "O 84%, Ge 15%", "motion": "stretches Ge–O antisymmetrically"}, {"frequency_cm-1": 656, "symmetry": "B1g", "relative_intensity": null, "raman_active": true, "kinetic_energy": "O 83%, Ge 16%", "motion": "stretches Ge–O antisymmetrically"}, {"frequency_cm-1": 711, "symmetry": "Ag", "relative_intensity": null, "raman_active": true, "kinetic_energy": "O 85%, Ge 15%", "motion": "stretches Ge–O antisymmetrically"}, {"frequency_cm-1": 717, "symmetry": "B2g", "relative_intensity": null, "raman_active": true, "kinetic_energy": "O 84%, Ge 16%", "motion": "stretches Ge–O antisymmetrically"}, {"frequency_cm-1": 748, "symmetry": "B3u (∥ a)", "relative_intensity": 56, "raman_active": false, "kinetic_energy": "O 87%", "motion": "stretches Ge–O antisymmetrically"}, {"frequency_cm-1": 756, "symmetry": "B1u (∥ c)", "relative_intensity": 3, "raman_active": false, "kinetic_energy": "O 90%", "motion": "stretches Ge–O"}, {"frequency_cm-1": 774, "symmetry": "B1u (∥ c)", "relative_intensity": 40, "raman_active": false, "kinetic_energy": "O 90%", "motion": "stretches Ge–O"}, {"frequency_cm-1": 777, "symmetry": "Ag", "relative_intensity": null, "raman_active": true, "kinetic_energy": "O 84%, Ge 16%", "motion": "stretches Ge–O antisymmetrically"}, {"frequency_cm-1": 781, "symmetry": "B3u (∥ a)", "relative_intensity": 14, "raman_active": false, "kinetic_energy": "O 96%", "motion": "stretches Ge–O"}, {"frequency_cm-1": 782, "symmetry": "Ag", "relative_intensity": null, "raman_active": true, "kinetic_energy": "O 99%", "motion": "stretches Ge–O symmetrically"}, {"frequency_cm-1": 784, "symmetry": "B2g", "relative_intensity": null, "raman_active": true, "kinetic_energy": "O 92%", "motion": "stretches Ge–O"}, {"frequency_cm-1": 790, "symmetry": "B3u (∥ a)", "relative_intensity": 0, "raman_active": false, "kinetic_energy": "O 84%", "motion": "stretches Ge–O antisymmetrically"}, {"frequency_cm-1": 820, "symmetry": "B2g", "relative_intensity": null, "raman_active": true, "kinetic_energy": "O 89%", "motion": "stretches Ge–O"}, {"frequency_cm-1": 853, "symmetry": "B1u (∥ c)", "relative_intensity": 3, "raman_active": false, "kinetic_energy": "O 81%, Ge 16%", "motion": "stretches Ge–O antisymmetrically"}]}, "structure": {"cell": {"a": 10.653, "b": 5.992, "c": 4.963}, "sites": [["Li", "4a", 0, 0, 0], ["Sc", "4c", 0.2285, 0.25, 0.4966], ["Ge", "4c", 0.4105, 0.25, 0.052], ["O", "4c", 0.0585, 0.25, 0.2982], ["O", "4c", 0.4037, 0.25, 0.7047], ["O", "8d", 0.1723, 0.5296, 0.7155]], "relaxed_in": "r²SCAN", "starting_structure": "a calculated one from the Materials Project"}, "ground_state": {"method": "r²SCAN", "program": "dft", "energy_above_hull_meV_per_atom": 5, "magnetic_order": "none"}, "notes_on_the_results": {"notes": ["The Born charges, as means over directions and each element's atoms, are 1.14 for Li, 3.86 for Sc, 3.21 for Ge and −2.05 for O. A line's dipole needn't follow from the mean Born charges, since their principal values run from −3.09 to −1.33 for O."]}, "run_times": {"this_property": ["r²SCAN DFPT Γ-point phonons, permittivity and Born charges with their ground state (28 atoms, 36 k-points, further k-points of its own for the field's response): 41 s on 16 vCPUs (AMD EPYC)."]}}